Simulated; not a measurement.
{"formula": "C12H16F6N2O4V2", "space_group": "P-1", "property": "infrared spectrum", "method": {"name": "r²SCAN+rVV10, from the harmonic vibrations at Γ and the Born charges, with those charges from Berry phases, and with the electronic permittivity in HSE06", "program": "dft", "known_error": "In our tests of r²SCAN on 200 measured infrared and Raman lines of 41 crystals, half of the frequencies were within 1.6% and nine in ten within 7%, soft ones worst, but no intensity was compared with a measurement; none of those tests was on a magnet."}, "notes": ["In our tests HSE06's electronic permittivity was 5% below the measured one in MnO, and 7 to 25% below PBEsol+U's in four oxides.", "By symmetry, the optical modes are 63Ag, seen in Raman spectra alone; and 60Au, seen in infrared spectra alone.", "Only a few kinds of bond are examined in naming a mode's motion, so it may also stretch others.", "The lines are at their harmonic, transverse frequencies. Stability away from Γ wasn't calculated. Intensities are areas, averaged over directions and for a mole of the formula as it's written. A relative one has the largest as 100, and is null where symmetry forbids the line. Only the main shares of the kinetic energy are given.", "Harmonic stretches of bonds to H lie several per cent above the real ones.", "The remaining notes are on the crystal's structure and ground state.", "Without a U, the gap in r²SCAN+rVV10 of a compound with moments on an open d shell can be several times too narrow.", "r²SCAN+rVV10 can choose the wrong magnetic order, or give one to a crystal that really has none."], "caution": "Some of these results are doubtful; see the notes after them.", "values": {"infrared_active_lines": 60, "strongest_line_cm-1": 2975, "its_intensity_km_per_mol": 8854, "total_intensity_km_per_mol": 23024, "highest_polar_longitudinal_frequency_cm-1": 3505, "lines": [{"frequency_cm-1": 35, "symmetry": "Au", "relative_intensity": 0, "raman_active": false, "kinetic_energy": "C 63%"}, {"frequency_cm-1": 43, "symmetry": "Ag", "relative_intensity": null, "raman_active": true, "kinetic_energy": "F 28%, V 27%, C 23%"}, {"frequency_cm-1": 67, "symmetry": "Ag", "relative_intensity": null, "raman_active": true, "kinetic_energy": "C 66%", "motion": "turns C₁₂H₁₂N₂ groups"}, {"frequency_cm-1": 67, "symmetry": "Au", "relative_intensity": 0, "raman_active": false, "kinetic_energy": "C 66%"}, {"frequency_cm-1": 77, "symmetry": "Ag", "relative_intensity": null, "raman_active": true, "kinetic_energy": "C 68%", "motion": "turns C₁₂H₁₂N₂ groups"}, {"frequency_cm-1": 87, "symmetry": "Ag", "relative_intensity": null, "raman_active": true, "kinetic_energy": "F 52%, V 25%, O 17%"}, {"frequency_cm-1": 91, "symmetry": "Au", "relative_intensity": 0, "raman_active": false, "kinetic_energy": "C 44%, F 23%"}, {"frequency_cm-1": 100, "symmetry": "Ag", "relative_intensity": null, "raman_active": true, "kinetic_energy": "F 28%, C 22%, O 19%"}, {"frequency_cm-1": 107, "symmetry": "Ag", "relative_intensity": null, "raman_active": true, "kinetic_energy": "C 27%, F 26%, O 20%"}, {"frequency_cm-1": 107, "symmetry": "Au", "relative_intensity": 0, "raman_active": false, "kinetic_energy": "C 59%", "motion": "bends C₁₂H₁₂N₂ groups"}, {"frequency_cm-1": 111, "symmetry": "Au", "relative_intensity": 0, "raman_active": false, "kinetic_energy": "C 43%, F 22%, N 15%"}, {"frequency_cm-1": 114, "symmetry": "Au", "relative_intensity": 0, "raman_active": false, "kinetic_energy": "C 45%, N 22%, F 16%", "motion": "bends C₁₂H₁₂N₂ groups"}, {"frequency_cm-1": 116, "symmetry": "Ag", "relative_intensity": null, "raman_active": true, "kinetic_energy": "F 37%, V 35%, O 18%"}, {"frequency_cm-1": 130, "symmetry": "Ag", "relative_intensity": null, "raman_active": true, "kinetic_energy": "O 48%, F 43%"}, {"frequency_cm-1": 131, "symmetry": "Au", "relative_intensity": 0, "raman_active": false, "kinetic_energy": "F 44%, O 23%, C 20%"}, {"frequency_cm-1": 143, "symmetry": "Ag", "relative_intensity": null, "raman_active": true, "kinetic_energy": "C 50%, H 23%, N 21%", "motion": "bends C₁₂H₁₂N₂ groups"}, {"frequency_cm-1": 163, "symmetry": "Ag", "relative_intensity": null, "raman_active": true, "kinetic_energy": "F 57%, O 36%"}, {"frequency_cm-1": 174, "symmetry": "Au", "relative_intensity": 0, "raman_active": false, "kinetic_energy": "F 42%, O 39%"}, {"frequency_cm-1": 183, "symmetry": "Au", "relative_intensity": 0, "raman_active": false, "kinetic_energy": "O 46%, F 44%"}, {"frequency_cm-1": 200, "symmetry": "Ag", "relative_intensity": null, "raman_active": true, "kinetic_energy": "O 49%, F 44%"}, {"frequency_cm-1": 203, "symmetry": "Au", "relative_intensity": 0, "raman_active": false, "kinetic_energy": "F 49%, O 46%"}, {"frequency_cm-1": 218, "symmetry": "Ag", "relative_intensity": null, "raman_active": true, "kinetic_energy": "C 45%, F 35%", "motion": "bends C₁₂H₁₂N₂ groups"}, {"frequency_cm-1": 226, "symmetry": "Au", "relative_intensity": 1, "raman_active": false, "kinetic_energy": "F 63%, O 24%"}, {"frequency_cm-1": 234, "symmetry": "Ag", "relative_intensity": null, "raman_active": true, "kinetic_energy": "F 34%, O 33%, C 17%"}, {"frequency_cm-1": 248, "symmetry": "Ag", "relative_intensity": null, "raman_active": true, "kinetic_energy": "F 33%, O 29%"}, {"frequency_cm-1": 259, "symmetry": "Au", "relative_intensity": 2, "raman_active": false, "kinetic_energy": "O 35%, F 29%, V 29%"}, {"frequency_cm-1": 259, "symmetry": "Ag", "relative_intensity": null, "raman_active": true, "kinetic_energy": "C 31%, F 21%, H 20%", "motion": "bends C₁₂H₁₂N₂ groups"}, {"frequency_cm-1": 262, "symmetry": "Ag", "relative_intensity": null, "raman_active": true, "kinetic_energy": "F 49%, C 20%, O 17%"}, {"frequency_cm-1": 274, "symmetry": "Au", "relative_intensity": 1, "raman_active": false, "kinetic_energy": "F 62%, O 25%"}, {"frequency_cm-1": 291, "symmetry": "Ag", "relative_intensity": null, "raman_active": true, "kinetic_energy": "F 61%, O 23%"}, {"frequency_cm-1": 292, "symmetry": "Au", "relative_intensity": 2, "raman_active": false, "kinetic_energy": "F 49%, O 42%"}, {"frequency_cm-1": 295, "symmetry": "Au", "relative_intensity": 0, "raman_active": false, "kinetic_energy": "C 48%, N 18%", "motion": "bends C₁₂H₁₂N₂ groups"}, {"frequency_cm-1": 300, "symmetry": "Au", "relative_intensity": 1, "raman_active": false, "kinetic_energy": "F 53%, V 19%"}, {"frequency_cm-1": 307, "symmetry": "Ag", "relative_intensity": null, "raman_active": true, "kinetic_energy": "O 45%, F 39%"}, {"frequency_cm-1": 311, "symmetry": "Ag", "relative_intensity": null, "raman_active": true, "kinetic_energy": "F 43%, O 38%"}, {"frequency_cm-1": 316, "symmetry": "Ag", "relative_intensity": null, "raman_active": true, "kinetic_energy": "C 61%", "motion": "bends C₁₂H₁₂N₂ groups"}, {"frequency_cm-1": 320, "symmetry": "Au", "relative_intensity": 4, "raman_active": false, "kinetic_energy": "O 46%, F 43%"}, {"frequency_cm-1": 359, "symmetry": "Ag", "relative_intensity": null, "raman_active": true, "kinetic_energy": "O 50%, F 35%"}, {"frequency_cm-1": 383, "symmetry": "Au", "relative_intensity": 0, "raman_active": false, "kinetic_energy": "O 65%, F 15%", "motion": "shifts H₂O groups"}, {"frequency_cm-1": 410, "symmetry": "Au", "relative_intensity": 0, "raman_active": false, "kinetic_energy": "C 69%, H 30%", "motion": "bends C₁₂H₁₂N₂ groups"}, {"frequency_cm-1": 414, "symmetry": "Ag", "relative_intensity": null, "raman_active": true, "kinetic_energy": "C 70%, H 30%", "motion": "bends C₁₂H₁₂N₂ groups"}, {"frequency_cm-1": 461, "symmetry": "Au", "relative_intensity": 5, "raman_active": false, "kinetic_energy": "F 82%"}, {"frequency_cm-1": 481, "symmetry": "Au", "relative_intensity": 0, "raman_active": false, "kinetic_energy": "C 81%, H 17%", "motion": "bends C₁₂H₁₂N₂ groups"}, {"frequency_cm-1": 485, "symmetry": "Ag", "relative_intensity": null, "raman_active": true, "kinetic_energy": "F 67%, O 16%"}, {"frequency_cm-1": 486, "symmetry": "Ag", "relative_intensity": null, "raman_active": true, "kinetic_energy": "C 54%, H 28%, N 15%", "motion": "bends C₁₂H₁₂N₂ groups"}, {"frequency_cm-1": 495, "symmetry": "Au", "relative_intensity": 9, "raman_active": false, "kinetic_energy": "F 63%, V 31%"}, {"frequency_cm-1": 502, "symmetry": "Ag", "relative_intensity": null, "raman_active": true, "kinetic_energy": "F 79%, V 18%"}, {"frequency_cm-1": 502, "symmetry": "Au", "relative_intensity": 12, "raman_active": false, "kinetic_energy": "F 77%, V 20%"}, {"frequency_cm-1": 515, "symmetry": "Ag", "relative_intensity": null, "raman_active": true, "kinetic_energy": "F 60%, V 36%"}, {"frequency_cm-1": 548, "symmetry": "Au", "relative_intensity": 1, "raman_active": false, "kinetic_energy": "C 53%, H 31%", "motion": "bends C₁₂H₁₂N₂ groups"}, {"frequency_cm-1": 556, "symmetry": "Au", "relative_intensity": 1, "raman_active": false, "kinetic_energy": "C 58%, N 21%, H 17%", "motion": "bends C₁₂H₁₂N₂ groups"}, {"frequency_cm-1": 566, "symmetry": "Au", "relative_intensity": 0, "raman_active": false, "kinetic_energy": "H 81%", "motion": "turns H₂O groups"}, {"frequency_cm-1": 570, "symmetry": "Ag", "relative_intensity": null, "raman_active": true, "kinetic_energy": "H 94%", "motion": "turns H₂O groups"}, {"frequency_cm-1": 655, "symmetry": "Ag", "relative_intensity": null, "raman_active": true, "kinetic_energy": "C 71%, N 18%", "motion": "bends C₁₂H₁₂N₂ groups"}, {"frequency_cm-1": 663, "symmetry": "Ag", "relative_intensity": null, "raman_active": true, "kinetic_energy": "C 88%", "motion": "bends C₁₂H₁₂N₂ groups"}, {"frequency_cm-1": 666, "symmetry": "Au", "relative_intensity": 0, "raman_active": false, "kinetic_energy": "C 87%", "motion": "bends C₁₂H₁₂N₂ groups"}, {"frequency_cm-1": 678, "symmetry": "Au", "relative_intensity": 0, "raman_active": false, "kinetic_energy": "H 94%", "motion": "turns H₂O groups"}, {"frequency_cm-1": 730, "symmetry": "Ag", "relative_intensity": null, "raman_active": true, "kinetic_energy": "C 61%, H 22%, N 17%", "motion": "bends C₁₂H₁₂N₂ groups"}, {"frequency_cm-1": 743, "symmetry": "Ag", "relative_intensity": null, "raman_active": true, "kinetic_energy": "H 95%", "motion": "turns H₂O groups"}, {"frequency_cm-1": 751, "symmetry": "Au", "relative_intensity": 0, "raman_active": false, "kinetic_energy": "C 57%, H 28%", "motion": "bends C₁₂H₁₂N₂ groups"}, {"frequency_cm-1": 789, "symmetry": "Au", "relative_intensity": 9, "raman_active": false, "kinetic_energy": "H 90%", "motion": "turns H₂O groups"}, {"frequency_cm-1": 818, "symmetry": "Ag", "relative_intensity": null, "raman_active": true, "kinetic_energy": "H 79%, C 20%", "motion": "bends C₁₂H₁₂N₂ groups"}, {"frequency_cm-1": 839, "symmetry": "Au", "relative_intensity": 4, "raman_active": false, "kinetic_energy": "H 61%, C 38%", "motion": "bends C₁₂H₁₂N₂ groups"}, {"frequency_cm-1": 856, "symmetry": "Au", "relative_intensity": 0, "raman_active": false, "kinetic_energy": "C 76%, H 18%", "motion": "stretches C–C"}, {"frequency_cm-1": 870, "symmetry": "Ag", "relative_intensity": null, "raman_active": true, "kinetic_energy": "H 76%, C 24%", "motion": "bends C₁₂H₁₂N₂ groups"}, {"frequency_cm-1": 871, "symmetry": "Au", "relative_intensity": 0, "raman_active": false, "kinetic_energy": "H 75%, C 24%", "motion": "bends C₁₂H₁₂N₂ groups"}, {"frequency_cm-1": 894, "symmetry": "Ag", "relative_intensity": null, "raman_active": true, "kinetic_energy": "H 55%, C 40%"}, {"frequency_cm-1": 902, "symmetry": "Ag", "relative_intensity": null, "raman_active": true, "kinetic_energy": "H 57%, C 38%"}, {"frequency_cm-1": 930, "symmetry": "Ag", "relative_intensity": null, "raman_active": true, "kinetic_energy": "H 49%, C 49%", "motion": "bends C₁₂H₁₂N₂ groups"}, {"frequency_cm-1": 969, "symmetry": "Au", "relative_intensity": 0, "raman_active": false, "kinetic_energy": "H 72%, C 25%", "motion": "bends C₁₂H₁₂N₂ groups"}, {"frequency_cm-1": 980, "symmetry": "Ag", "relative_intensity": null, "raman_active": true, "kinetic_energy": "H 71%, C 26%", "motion": "bends C₁₂H₁₂N₂ groups"}, {"frequency_cm-1": 1002, "symmetry": "Au", "relative_intensity": 4, "raman_active": false, "kinetic_energy": "H 53%, C 23%, O 18%", "motion": "bends C₁₂H₁₂N₂ groups"}, {"frequency_cm-1": 1007, "symmetry": "Ag", "relative_intensity": null, "raman_active": true, "kinetic_energy": "H 62%, C 27%", "motion": "bends C₁₂H₁₂N₂ groups"}, {"frequency_cm-1": 1009, "symmetry": "Au", "relative_intensity": 8, "raman_active": false, "kinetic_energy": "O 50%, H 18%, V 15%", "motion": "stretches V–O"}, {"frequency_cm-1": 1017, "symmetry": "Ag", "relative_intensity": null, "raman_active": true, "kinetic_energy": "C 43%, N 20%, H 18%"}, {"frequency_cm-1": 1024, "symmetry": "Au", "relative_intensity": 0, "raman_active": false, "kinetic_energy": "H 85%", "motion": "bends C₁₂H₁₂N₂ groups"}, {"frequency_cm-1": 1026, "symmetry": "Au", "relative_intensity": 1, "raman_active": false, "kinetic_energy": "C 45%, N 26%, H 20%", "motion": "bends C₁₂H₁₂N₂ groups"}, {"frequency_cm-1": 1037, "symmetry": "Ag", "relative_intensity": null, "raman_active": true, "kinetic_energy": "O 52%, V 17%", "motion": "stretches V–O"}, {"frequency_cm-1": 1077, "symmetry": "Ag", "relative_intensity": null, "raman_active": true, "kinetic_energy": "H 72%, C 23%", "motion": "bends C₁₂H₁₂N₂ groups"}, {"frequency_cm-1": 1081, "symmetry": "Au", "relative_intensity": 0, "raman_active": false, "kinetic_energy": "H 48%, C 45%"}, {"frequency_cm-1": 1083, "symmetry": "Ag", "relative_intensity": null, "raman_active": true, "kinetic_energy": "H 51%, C 38%", "motion": "bends C₁₂H₁₂N₂ groups"}, {"frequency_cm-1": 1086, "symmetry": "Au", "relative_intensity": 1, "raman_active": false, "kinetic_energy": "H 80%", "motion": "bends C₁₂H₁₂N₂ groups"}, {"frequency_cm-1": 1123, "symmetry": "Au", "relative_intensity": 0, "raman_active": false, "kinetic_energy": "H 61%, C 31%", "motion": "bends C₁₂H₁₂N₂ groups"}, {"frequency_cm-1": 1125, "symmetry": "Ag", "relative_intensity": null, "raman_active": true, "kinetic_energy": "H 62%, C 30%", "motion": "bends C₁₂H₁₂N₂ groups"}, {"frequency_cm-1": 1226, "symmetry": "Ag", "relative_intensity": null, "raman_active": true, "kinetic_energy": "H 57%, C 42%", "motion": "bends C₁₂H₁₂N₂ groups"}, {"frequency_cm-1": 1227, "symmetry": "Au", "relative_intensity": 0, "raman_active": false, "kinetic_energy": "H 78%, C 22%", "motion": "bends C₁₂H₁₂N₂ groups"}, {"frequency_cm-1": 1236, "symmetry": "Ag", "relative_intensity": null, "raman_active": true, "kinetic_energy": "H 54%, C 46%", "motion": "bends C₁₂H₁₂N₂ groups"}, {"frequency_cm-1": 1267, "symmetry": "Au", "relative_intensity": 0, "raman_active": false, "kinetic_energy": "H 69%, C 31%", "motion": "bends C₁₂H₁₂N₂ groups"}, {"frequency_cm-1": 1298, "symmetry": "Au", "relative_intensity": 0, "raman_active": false, "kinetic_energy": "C 55%, H 29%"}, {"frequency_cm-1": 1314, "symmetry": "Ag", "relative_intensity": null, "raman_active": true, "kinetic_energy": "H 43%, C 30%, N 26%"}, {"frequency_cm-1": 1328, "symmetry": "Au", "relative_intensity": 0, "raman_active": false, "kinetic_energy": "H 61%, C 29%", "motion": "bends C₁₂H₁₂N₂ groups"}, {"frequency_cm-1": 1337, "symmetry": "Ag", "relative_intensity": null, "raman_active": true, "kinetic_energy": "H 64%, C 35%", "motion": "bends C₁₂H₁₂N₂ groups"}, {"frequency_cm-1": 1362, "symmetry": "Ag", "relative_intensity": null, "raman_active": true, "kinetic_energy": "H 68%, C 32%", "motion": "bends C₁₂H₁₂N₂ groups"}, {"frequency_cm-1": 1377, "symmetry": "Au", "relative_intensity": 0, "raman_active": false, "kinetic_energy": "H 60%, C 38%", "motion": "bends C₁₂H₁₂N₂ groups"}, {"frequency_cm-1": 1413, "symmetry": "Ag", "relative_intensity": null, "raman_active": true, "kinetic_energy": "C 64%, H 34%", "motion": "stretches C–C antisymmetrically"}, {"frequency_cm-1": 1414, "symmetry": "Au", "relative_intensity": 1, "raman_active": false, "kinetic_energy": "C 63%, H 35%", "motion": "stretches C–C antisymmetrically"}, {"frequency_cm-1": 1519, "symmetry": "Ag", "relative_intensity": null, "raman_active": true, "kinetic_energy": "C 57%, H 40%"}, {"frequency_cm-1": 1530, "symmetry": "Au", "relative_intensity": 3, "raman_active": false, "kinetic_energy": "C 60%, H 37%"}, {"frequency_cm-1": 1545, "symmetry": "Ag", "relative_intensity": null, "raman_active": true, "kinetic_energy": "C 69%, H 29%"}, {"frequency_cm-1": 1553, "symmetry": "Au", "relative_intensity": 0, "raman_active": false, "kinetic_energy": "C 66%, H 33%"}, {"frequency_cm-1": 1651, "symmetry": "Au", "relative_intensity": 4, "raman_active": false, "kinetic_energy": "C 40%, H 39%, N 21%"}, {"frequency_cm-1": 1657, "symmetry": "Ag", "relative_intensity": null, "raman_active": true, "kinetic_energy": "C 60%, H 27%"}, {"frequency_cm-1": 1658, "symmetry": "Ag", "relative_intensity": null, "raman_active": true, "kinetic_energy": "C 52%, H 36%"}, {"frequency_cm-1": 1665, "symmetry": "Au", "relative_intensity": 5, "raman_active": false, "kinetic_energy": "C 67%, H 23%"}, {"frequency_cm-1": 1680, "symmetry": "Ag", "relative_intensity": null, "raman_active": true, "kinetic_energy": "C 78%, H 17%", "motion": "stretches C–C"}, {"frequency_cm-1": 1708, "symmetry": "Ag", "relative_intensity": null, "raman_active": true, "kinetic_energy": "H 92%", "motion": "bends H₂O groups"}, {"frequency_cm-1": 1731, "symmetry": "Au", "relative_intensity": 5, "raman_active": false, "kinetic_energy": "H 93%", "motion": "bends H₂O groups"}, {"frequency_cm-1": 2971, "symmetry": "Ag", "relative_intensity": null, "raman_active": true, "kinetic_energy": "H 91%", "motion": "stretches N–H"}, {"frequency_cm-1": 2975, "symmetry": "Au", "relative_intensity": 100, "raman_active": false, "kinetic_energy": "H 91%", "motion": "stretches N–H"}, {"frequency_cm-1": 3134, "symmetry": "Ag", "relative_intensity": null, "raman_active": true, "kinetic_energy": "H 91%", "motion": "stretches C–H"}, {"frequency_cm-1": 3143, "symmetry": "Au", "relative_intensity": 0, "raman_active": false, "kinetic_energy": "H 92%", "motion": "stretches C–H"}, {"frequency_cm-1": 3191, "symmetry": "Ag", "relative_intensity": null, "raman_active": true, "kinetic_energy": "H 91%", "motion": "stretches C–H"}, {"frequency_cm-1": 3192, "symmetry": "Au", "relative_intensity": 4, "raman_active": false, "kinetic_energy": "H 91%", "motion": "stretches C–H"}, {"frequency_cm-1": 3207, "symmetry": "Au", "relative_intensity": 0, "raman_active": false, "kinetic_energy": "H 92%", "motion": "stretches C–H"}, {"frequency_cm-1": 3208, "symmetry": "Ag", "relative_intensity": null, "raman_active": true, "kinetic_energy": "H 92%", "motion": "stretches C–H"}, {"frequency_cm-1": 3216, "symmetry": "Au", "relative_intensity": 2, "raman_active": false, "kinetic_energy": "H 92%", "motion": "stretches C–H"}, {"frequency_cm-1": 3217, "symmetry": "Ag", "relative_intensity": null, "raman_active": true, "kinetic_energy": "H 92%", "motion": "stretches C–H"}, {"frequency_cm-1": 3234, "symmetry": "Ag", "relative_intensity": null, "raman_active": true, "kinetic_energy": "H 91%", "motion": "stretches C–H"}, {"frequency_cm-1": 3235, "symmetry": "Au", "relative_intensity": 2, "raman_active": false, "kinetic_energy": "H 91%", "motion": "stretches C–H"}, {"frequency_cm-1": 3364, "symmetry": "Ag", "relative_intensity": null, "raman_active": true, "kinetic_energy": "H 93%", "motion": "stretches O–H antisymmetrically"}, {"frequency_cm-1": 3371, "symmetry": "Au", "relative_intensity": 33, "raman_active": false, "kinetic_energy": "H 92%", "motion": "stretches O–H antisymmetrically"}, {"frequency_cm-1": 3460, "symmetry": "Ag", "relative_intensity": null, "raman_active": true, "kinetic_energy": "H 96%", "motion": "stretches O–H"}, {"frequency_cm-1": 3492, "symmetry": "Au", "relative_intensity": 25, "raman_active": false, "kinetic_energy": "H 96%", "motion": "stretches O–H symmetrically"}]}, "structure": {"cell": {"a": 3.851, "b": 10.266, "c": 11, "alpha": 63.05, "beta": 82.94, "gamma": 87.03}, "sites": [["N", "2i", 0.1423, 0.2559, 0.0795], ["H", "2i", 0.082, 0.4257, 0.133], ["H", "2i", 0.0728, 0.3906, 0.4686], ["H", "2i", 0.1989, 0.0814, 0.0338], ["H", "2i", 0.1747, 0.0828, 0.7523], ["H", "2i", 0.3089, 0.3213, -0.0077], ["H", "2i", 0.307, 0.7192, 0.6541], ["H", "2i", 0.4691, 0.3908, 0.4753], ["H", "2i", 0.4637, 0.8821, 0.4518], ["V", "2i", 0.3303, 0.6598, 0.2502], ["C", "2i", 0.0092, 0.3138, 0.1631], ["C", "2i", 0.0773, 0.1176, 0.107], ["C", "2i", 0.1269, 0.971, 0.7742], ["C", "2i", 0.1961, 0.7698, 0.7173], ["C", "2i", 0.2623, 0.9167, 0.6819], ["C", "2i", 0.4593, 0.0147, 0.5538], ["O", "2i", 0.2935, 0.4271, 0.4098], ["O", "2i", 0.3482, 0.8264, 0.1363], ["F", "2i", 0.175, 0.3769, 0.723], ["F", "2i", 0.2613, 0.6944, 0.4117], ["F", "2i", 0.409, 0.5737, 0.127]], "relaxed_in": "r²SCAN+rVV10", "starting_structure": "a measured one from the Crystallography Open Database"}, "ground_state": {"method": "r²SCAN+rVV10", "program": "dft", "energy_above_hull_meV_per_atom": 151, "magnetic_order": "antiferromagnetic"}, "notes_on_the_results": {"notes": ["The Born charges, as means over directions and each element's atoms, are −0.69 for N, 0.39 for H, 3.68 for V, 0.06 for C, −1.30 for O and −1.30 for F. A line's dipole needn't follow from the mean Born charges, since their principal values run from −1.81 to −0.06 for N, from 0.02 to 2.05 for H, from −1.19 to 1.35 for C, from −2.15 to −0.80 for O and from −2.52 to −0.53 for F.", "The polar mode at 35 cm⁻¹ is so soft that it would need more k-points than we allow.", "The lowest vibration at Γ, at 35 cm⁻¹, is too near zero to tell whether the crystal would distort."]}, "run_times": {"this_property": ["r²SCAN+rVV10 finite-difference Γ-point phonons with their ground state (84 atoms, 36 k-points, spin-polarised): 63 min on 16 vCPUs (AMD EPYC).", "r²SCAN+rVV10 single point with Berry-phase polarisation, 127 runs (84 atoms, 80 k-points, spin-polarised): 28 s to 7.2 min each on 16 vCPUs, summing to 4.1 h.", "HSE06 single point (84 atoms, 12 k-points, spin-polarised): 2.1 min on 16 vCPUs (Intel Xeon).", "HSE06 DFPT permittivity and Born charges with their ground state (84 atoms, 12 k-points, further k-points of its own for the field's response, spin-polarised): 12 min on 32 vCPUs (AMD EPYC).", "Together these used 90 vCPU-hours."]}}